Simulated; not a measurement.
{"formula": "C", "space_group": "Fd-3m", "property": "the elastic constants, and the bulk, shear and Young's moduli", "method": {"name": "small strains, starting from the crystal as relaxed in r²SCAN+rVV10", "program": "our DFT code", "run_in": "r²SCAN+rVV10", "as_run": ["Our DFT code strained the relaxed crystal, in r²SCAN+rVV10."], "in_general": "The cell is strained slightly along each independent direction, its atoms are relaxed, and the elastic constants are read from the stresses, in the ground state's own method and magnetic order. The moduli are Hill's means for a dense polycrystal at 0 K. They say how a perfect crystal gives at first, and nothing of when it yields or breaks. Our DFT code, VASP or ABINIT gives the forces and stresses, and our own scripts fit the constants to them. Outside our DFT code they also relax the atoms, and they correct VASP's stress for its cutoff."}, "notes": ["Our DFT code strained the relaxed crystal, in r²SCAN+rVV10."], "structure": {"origin_choice": 2, "cell": {"a": 3.558}, "sites": [["C", "8a", 0.125, 0.125, 0.125]], "relaxed_in": "r²SCAN+rVV10", "starting_structure": "a measured one from the Crystallography Open Database"}, "values": {"bulk_modulus_in_GPa": 454, "shear_modulus_in_GPa": 550, "Young's_modulus_in_GPa": 1175}, "notes_on_the_results": {"notes": ["Elastic constants in GPa (atoms relaxed under strains of about 1%): C₁₁ = 1114, C₁₂ = 124, C₄₄ = 589.", "A polycrystal, by Hill's mean: bulk modulus 454 GPa, shear modulus 550 GPa, Young's modulus 1175 GPa, Poisson's ratio 0.07."]}, "run_times": {"this_calculation": ["Our DFT code, r²SCAN+rVV10 relaxation in a fixed cell for the elastic constants, 2 runs (2 atoms, 12×12×12 k-mesh, 3 steps): 3 s each on 4 vCPUs (Intel Xeon)."]}}